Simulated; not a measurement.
{"film": "amorphous In–Zn oxide (In:Zn = 5:1)", "defect": "an oxygen vacancy", "method": "Plane-wave PAW DFT in VASP 6.6.1, with the potentials In_d, Ga_d_GW, Zn, O and H, at 450 eV, in a periodic amorphous cell of about 72 metal atoms, made self-consistent at the one k-point (¼, ¼, ¼). Each run begins with a rough one in PBEsol, which in a charged cell gives a BRMIX warning, as it starts from neutral atoms. Every run is a single point at a structure that r²SCAN relaxed in our DFT code, in a cell that a learned potential had quenched. A defect's structure is a minimum from a search about one site. It needn't be the lowest there, nor its charge the stable one. The cell has one defect for about 100 O, and a uniform background cancels any charge. Its O are matched to the perfect film's by the least movement, which also names any vacant site, and a distance from the defect is from the nearest of that site and its H. The O K edge is the absorption of X-rays by one O's 1s electron, in the dipole approximation, as the mean of three polarisations. The cell is made self-consistent, without spin, with a whole 1s electron or half of one taken from that O and from the cell, in the meta-GGA r²SCAN or LAK. With that density held, the empty levels are found at four special k-points. A line's energy is its level, plus the cost in total energy of the whole hole in the same functional, plus one constant for each method, which puts crystalline ZnO's highest peak at 537.6 eV, the median of seven published spectra, which span 1.1 eV. Lines are Gaussians, 1 eV wide at half height, and there are no vibrations or excitations of a second electron. Everything is for 528 to 548 eV. The edge is where the cross-section first reaches 0.25 Mb, the mean energy is weighted by it, and a peak is a maximum that stands out by 3% of the highest. An initial-state shift is the depth of r²SCAN's 1s level with no hole, less the mean in the perfect cell. For that, the levels of the half of the atoms that lie furthest from the defect are aligned with the perfect cell's. The O is the hydroxyl's, or at a vacancy the one within 4 Å whose level the vacancy changes most, up or down. It's compared with the O at the same site of the perfect film. A film's spectrum would be the mean over all its O. The initial-state shifts aren't corrected for the charged defect's periodic images or background. In, Ga and Zn count as bonded to O within 2.65, 2.35 and 2.5 Å, and to H within 2.45, 2.2 and 2.25, and H to O within 1.3.", "film's_making": "The film is modelled by 7 cubic, periodic and stoichiometric cells of 174 atoms, with no surface and no hydrogen of their own. A learned potential cooled each from a melt, at 30 K/ps from 1,900 to 700 K, at no pressure. Most compositions were cooled more slowly, but those like this one then tend to crystallise. 1 more of this film's cells was dropped for beginning to crystallise. r²SCAN relaxed the cells to zero pressure, though a cube keeps a shear stress of about 1 GPa, and aged them: it put a vacancy (neutral, and +2) or a proton at each O, or a hydride beside each metal atom, relaxed, undid that and relaxed again, and kept any form that was over 0.04 eV lower with no O–O or metal–metal bond. A wider search can still find lower ones. A sputtered or ALD film isn't made so, and its structure may differ.", "known_errors": "At three sites in r²SCAN with a whole hole, a 3×3×3 mesh in place of the four k-points changed the cross-section by 1% on average, and moved the edge and peaks by at most 0.1 eV, though a faint peak can come or go. No larger cell was tried, and no second code has repeated a spectrum.", "lab_check": "Six measured peaks of crystalline β-Ga₂O₃, In₂O₃ and Mg(OH)₂ were compared with our nearest ones. On the scale that we had fixed beforehand, from the highest peaks of ZnO and MgO, r²SCAN's with a whole hole were 1.0 eV off on average, or 30% of the peaks' spacing, which misses our bar of 15%. That matched different peaks of MgO, so after seeing the spectra we set the scale here on ZnO alone. On it the miss is 0.5 eV (15%) with a whole hole in either functional, which is no fresh test. Half a hole does as well on the oxides, but gives no separate first peak in the hydroxide. The heights weren't checked, and we found no measured spectrum of a film like these or of a defect.", "series": "O K edges: oxygen vacancies in amorphous In–Zn oxide (In:Zn = 5:1)", "cell": {"name": "cell 2, site 136, from a later search", "atoms_with_no_defect": "In60 Zn12 O102", "side_Å": 13.31, "film's_density_g/cm³": 6.63}, "charge": "+2", "metals_about_the_vacant_site_in_the_perfect_film": "InZn2", "atoms_within_4_Å_of_the_defect_or_described_below,_by_their_numbers_in_this_cell,_xyz_in_Å": "the vacant site: 0.00 0.00 0.00; O 128: -1.48 0.44 0.47; Zn 64: -0.57 -1.04 1.65; Zn 70: -1.64 -0.31 -1.35; In 50: -0.18 1.80 1.39; O 88: 0.52 -2.34 0.96; O 79: -0.15 0.33 2.98; O 123: -2.39 -1.89 -0.36; O 115: -0.32 3.12 -0.28; O 141: 1.60 1.19 -2.53; Zn 66: -0.78 -3.12 -0.32; O 111: 2.82 1.87 -0.16; O 91: -1.13 -1.25 -2.98; In 33: 1.41 2.94 -1.41; In 39: 0.93 -1.59 -3.18; In 12: -3.47 -0.61 1.05; O 75: -2.24 -1.46 2.57; O 106: 1.51 2.67 2.15; O 169: 2.79 -1.43 -2.09; O 96: 0.62 -3.26 -1.80; O 83: -2.70 0.97 -2.49; In 13: 3.46 0.49 -1.53", "about_this_form": ["A wider search in r²SCAN has since found a lower form at this site and charge."], "O": "atom 128", "is": "the most changed O within 4 Å", "neighbours_(and_how_many_O_each_metal_has)": "Zn at 1.97 Å (4 O), In at 2.10 Å (5 O), Zn at 2.10 Å (4 O), In at 2.33 Å (6 O)", "from_the_defect_Å": 1.61, "in_the_perfect_film": "In at 2.18 Å (6 O), In at 2.18 Å (6 O), In at 2.39 Å (6 O), In at 2.50 Å (6 O)", "moved_from_there_Å": 1.51, "initial-state_shift_in_r²SCAN_eV": 0.46, "of_which_the_change_from_the_perfect_film_eV": 0.83, "absorption_in_the_perfect_film": {"cross-section_in_Mb_at_every_0.5_eV_from_528_eV": {"r²SCAN, whole hole": "0.00 0.00 0.00 0.01 0.03 0.08 0.18 0.37 0.65 0.94 1.09 1.08 0.92 0.70 0.56 0.57 0.69 0.71 0.62 0.60 0.64 0.69 0.73 0.72 0.57 0.41 0.33 0.28 0.24 0.21 0.18 0.16 0.17 0.20 0.25 0.26 0.26 0.28 0.32 0.35 0.38", "r²SCAN, half a hole": "0.00 0.00 0.01 0.03 0.07 0.14 0.24 0.41 0.64 0.90 1.12 1.20 1.08 0.83 0.70 0.76 0.87 0.82 0.76 0.81 0.87 0.89 0.93 0.90 0.73 0.56 0.44 0.36 0.30 0.24 0.21 0.20 0.23 0.27 0.28 0.27 0.28 0.31 0.35 0.39 0.39", "LAK, whole hole": "0.00 0.00 0.00 0.01 0.03 0.08 0.19 0.37 0.63 0.91 1.08 1.08 0.92 0.70 0.57 0.56 0.65 0.68 0.60 0.57 0.61 0.66 0.69 0.69 0.57 0.42 0.33 0.28 0.24 0.21 0.18 0.17 0.17 0.21 0.25 0.26 0.26 0.29 0.32 0.35 0.37"}, "peaks_in_eV_(and_Mb)": {"r²SCAN, whole hole": "533.2 (1.11), 536.3 (0.73), 539.2 (0.74)", "r²SCAN, half a hole": "533.5 (1.20), 536.1 (0.87), 539.1 (0.94)", "LAK, whole hole": "533.2 (1.11), 536.3 (0.69), 539.3 (0.70)"}, "edge_eV": {"r²SCAN, whole hole": 531.2, "r²SCAN, half a hole": 531.03, "LAK, whole hole": 531.21}, "mean_energy_eV": {"r²SCAN, whole hole": 537.55, "r²SCAN, half a hole": 537.62, "LAK, whole hole": 537.56}}, "absorption_with_the_defect": {"cross-section_in_Mb_at_every_0.5_eV_from_528_eV": {"r²SCAN, whole hole": "0.00 0.00 0.00 0.00 0.01 0.03 0.11 0.32 0.67 0.89 0.98 0.97 0.81 0.74 0.75 0.70 0.68 0.68 0.58 0.47 0.42 0.37 0.37 0.43 0.54 0.62 0.64 0.64 0.58 0.49 0.45 0.44 0.44 0.42 0.37 0.34 0.33 0.32 0.32 0.33 0.35", "r²SCAN, half a hole": "0.00 0.00 0.00 0.01 0.03 0.07 0.18 0.39 0.63 0.85 1.04 1.07 1.02 0.92 0.78 0.76 0.88 0.89 0.75 0.61 0.49 0.43 0.46 0.55 0.65 0.71 0.75 0.74 0.65 0.60 0.58 0.58 0.56 0.49 0.43 0.39 0.37 0.36 0.35 0.37 0.41", "LAK, whole hole": "0.00 0.00 0.00 0.00 0.01 0.05 0.16 0.43 0.77 0.90 0.93 0.85 0.70 0.69 0.72 0.69 0.69 0.68 0.55 0.44 0.40 0.35 0.35 0.42 0.53 0.59 0.61 0.62 0.57 0.48 0.45 0.43 0.43 0.40 0.35 0.33 0.32 0.32 0.33 0.34 0.36"}, "peaks_in_eV_(and_Mb)": {"r²SCAN, whole hole": "533.2 (0.99), 541.0 (0.64)", "r²SCAN, half a hole": "533.3 (1.08), 536.3 (0.91), 541.2 (0.76)", "LAK, whole hole": "532.9 (0.93), 534.9 (0.72), 541.4 (0.62)"}, "edge_eV": {"r²SCAN, whole hole": 531.38, "r²SCAN, half a hole": 531.2, "LAK, whole hole": 531.22}, "mean_energy_eV": {"r²SCAN, whole hole": 538.36, "r²SCAN, half a hole": 538.44, "LAK, whole hole": 538.31}}, "change_from_the_perfect_film_eV": {"edge": {"r²SCAN, whole hole": 0.17, "r²SCAN, half a hole": 0.18, "LAK, whole hole": 0.01}, "mean energy": {"r²SCAN, whole hole": 0.81, "r²SCAN, half a hole": 0.82, "LAK, whole hole": 0.75}}, "run_times": ["r²SCAN ground state, with core levels and field gradients, in VASP, 2 runs (173 to 174 atoms): 627 to 699 s each on 16 vCPUs (AMD EPYC).", "r²SCAN single point with a core hole, and its absorption at that density, in VASP, 2 runs (173 to 174 atoms): 1,408 to 2,293 s each on 16 vCPUs (AMD EPYC).", "r²SCAN single point with half a core hole, and its absorption at that density, in VASP, 2 runs (173 to 174 atoms): 1,271 to 2,117 s each on 16 vCPUs (AMD EPYC, Intel Xeon).", "LAK single point with a core hole, and its absorption at that density, in VASP, 2 runs (173 to 174 atoms): 2,170 to 2,230 s each on 16 vCPUs (Intel Xeon).", "LAK ground state, with core levels and field gradients, in VASP, 2 runs (173 to 174 atoms): 980 to 1,010 s each on 16 vCPUs (AMD EPYC, Intel Xeon)."]}